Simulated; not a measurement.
{"formula": "BaCu2Zn5", "space_group": "Immm", "property": "relaxed structure and formation energy", "method": {"name": "r²SCAN", "program": "dft", "known_error": "On alloys and other crystals with few anions or none in our tests, it missed measured formation enthalpies by 0.05 eV per atom and volumes by 1.5% on average. Its competing phases and elements may have used any of our builds. Put on one zero, their energies agreed within 0.13 meV per atom in nine of ten, but about one magnetic run in fifty ended in another state."}, "notes": ["A learned potential took the relaxation's first steps, and DFT finished it. No distortion of lower symmetry was looked for, except any that an order of spins or orbitals brings, so the crystal may be unstable against one.", "The hull is built from a list of measured and predicted phases of these elements, in the same method. Most of those were relaxed by a learned potential and then loosely by DFT, which in a few left the potential's cell as it was.", "In our tests the cohesive energies of 22 transition metals missed by 0.4 eV per atom on average, and a compound carries its elements' errors in proportion.", "The states at the Fermi level are averaged over about 0.1 eV.", "A label such as Zn1 counts that element's sites, in the structure's order.", "The formation energy is relative to bcc Ba, fcc Cu and hcp Zn.", "Our list of phases has no other structure of this formula, so none was compared."], "values": {"formation_energy_eV_per_atom": -0.103, "energy_above_hull_meV_per_atom": 98, "cohesive_energy_eV_per_atom": 2.25, "band_gap_eV": 0.0, "states_at_fermi_level_per_eV_per_atom": 0.49, "unenhanced_sommerfeld_coefficient_mJ_per_K2_per_mol_of_atoms": 1.16, "density_g_per_cm3": 6.66, "volume_Å3_per_atom": 18.44, "magnetic_order": "none", "dimensions_of_bonding": 3, "is_polar": false, "nearest_neighbours_Å": {"Cu–Zn": 2.4, "Ba–Cu": 3.34}, "neighbours": {"Ba": "4 Cu at 3.34 Å, 14 Zn (8 at 3.48, 2 at 3.58 and 4 at 3.63 Å) and 2 Ba at 4.07 Å", "Cu": "7 Zn (1 at 2.40, 2 at 2.49 and 4 at 2.53 Å) and 2 Ba at 3.34 Å", "Zn1": "2 Cu at 2.40 Å (180° apart), 8 Zn at 2.93 Å and 2 Ba at 3.58 Å", "Zn2": "3 Cu (1 at 2.49 and 2 at 2.53 Å), 5 Zn (1 at 2.59, 2 at 2.86 and 2 at 2.93 Å) and 3 Ba (2 at 3.48 and 1 at 3.63 Å) [1 more Zn at 3.32 Å]"}, "lowest_mixture_of_other_formulas": [{"formula": "BaCu4Zn9", "space_group": "I4/mcm", "share_of_atoms": 0.438, "formation_energy_eV_per_atom": -0.185, "structure_is_from": "Alexandria"}, {"formula": "BaCu2Zn3", "space_group": "Cmcm", "share_of_atoms": 0.375, "formation_energy_eV_per_atom": -0.19, "structure_is_from": "Alexandria"}, {"formula": "BaZn5", "space_group": "Cmcm", "share_of_atoms": 0.188, "formation_energy_eV_per_atom": -0.26, "structure_is_from": "the Materials Project"}], "energy_above_that_mixture_meV_per_atom": 98}, "structure": {"cell": {"a": 4.073, "b": 7.168, "c": 10.106}, "sites": [["Ba", "2a", 0, 0, 0], ["Cu", "4j", 0.5, 0, 0.2621], ["Zn", "2d", 0.5, 0, 0.5], ["Zn", "8l", 0, 0.1805, 0.3359]], "relaxed_in": "r²SCAN", "before_relaxation": {"source": "a calculated one from the Alexandria database", "space_group": "Immm", "cell": {"a": 4.122, "b": 7.338, "c": 10.079}, "sites": [["Ba", "2a", 0, 0, 0], ["Cu", "4j", 0.5, 0, 0.2583], ["Zn", "2d", 0.5, 0, 0.5], ["Zn", "8l", 0, 0.1816, 0.3411]]}}, "notes_on_the_results": {"notes": ["No lower state came from starting with parallel spins."]}, "run_times": {"relaxation_and_ground_state": ["The learned potential PET-MAD, first guess at the structure, which DFT may not use (8 atoms): 12 s on 4 vCPUs (AMD EPYC).", "r²SCAN single point, 5 runs (8 atoms): from 15 s (288 k-points, light settings) to 34 s (576 k-points) on 4 vCPUs (Intel Xeon), summing to 2.0 min.", "r²SCAN relaxation (8 atoms, 288 k-points, 5 steps): 8 s on 16 vCPUs (AMD EPYC).", "r²SCAN single point with band energies (8 atoms, 288 k-points, bands at 244 k-points): 12 s on 16 vCPUs (AMD EPYC).", "Together these used 14 vCPU-minutes."]}}